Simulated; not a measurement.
{"formula": "Y2O2S", "space_group": "P-3m1", "property": "lattice thermal conductivity", "of": {"temperature_K": 600}, "method": {"name": "the phonons' Boltzmann equation with three-phonon, four-phonon and isotope scattering, and wave-like tunnelling between branches, on forces from r²SCAN", "program": "The DFT code, phono3py 4.13 and FourPhonon 1.3, with our own scripts for the force constants", "known_error": "In our test of r²SCAN near 300 K on 44 crystals that are bonded in three dimensions, it lay typically 13% above single crystals' measured values and 50% above polycrystals', and one in ten was off by a factor of 2."}, "notes": ["The crystal is taken as perfectly ordered, and any mixing of its elements on one kind of site, as in a solid solution, would usually lower the conductivity, and greatly if their masses differ widely.", "The conductivity is a mean over directions, for the perfect lattice as it is at 0 K, whether or not that survives to this temperature.", "The force constants were fitted to the forces in 114 randomly displaced supercells, with Born charges found by perturbation theory with r²SCAN.", "The strongest bonds set the cubic forces' share, which says little of a loosely held atom.", "The carriers' medians are weighted by the heat that each mode carries, and that of the free path needn't be the product of the other two. These medians follow whichever modes still carry the heat, so more scattering can raise them.", "Branches are counted from the lowest at each wavevector.", "The phonons' mesh has 2,601 wavevectors, and a listed mode's share of the heat is that of all its equivalent wavevectors together. The modes nearest Γ also stand for the longer waves that the mesh misses, so their shares, and those of the lowest frequencies, depend on the mesh.", "Tunnelling between branches is in the conductivity, and is left out of the shares of the heat and of the medians.", "The grains' walls are taken to scatter every phonon. The values by axis within one grain have the bulk crystal's tunnelling.", "Wavevectors q are in the reciprocal axes of the conventional cell.", "The remaining notes are on the crystal's structure and ground state.", "The gap in r²SCAN is typically 20 to 30% too narrow, by our tests."], "values": {"conductivity_W_per_m_K": 7.4, "conductivity_by_axis_W_per_m_K": {"a": 8.1, "b": 8.1, "c": 5.9}, "isotopically_pure_conductivity_W_per_m_K": 7.4, "conductivity_in_100_nm_grains_W_per_m_K": 5.1, "conductivity_by_axis_within_one_100_nm_grain_W_per_m_K": {"a": 5.9, "b": 5.9, "c": 3.5}, "frequency_below_which_heat_is_carried_in_100_nm_grains_cm-1": {"50%": 107, "90%": 225}, "percent_of_heat_by_the_lowest_three_branches_in_100_nm_grains": 74, "lattice_thermal_diffusivity_mm2_per_s": 3.1, "isochoric_heat_capacity_MJ_per_m3_K": 2.4, "heat_carriers": {"median_free_path_nm": 26, "median_speed_km_per_s": 3.4, "median_lifetime_ps": 7.7, "percent_of_heat_capacity_that_carries_half_the_heat": 1.3}, "frequency_below_which_heat_is_carried_cm-1": {"50%": 78, "90%": 194}, "percent_of_heat_by_frequency_cm-1": {"0 to 25": 3, "25 to 50": 24, "50 to 75": 20, "75 to 100": 14, "100 to 125": 11, "125 to 150": 10, "150 to 175": 5, "175 to 200": 4, "200 to 225": 2, "225 to 250": 2, "over 250": 5}, "percent_of_heat_by_branch": {"1": 27, "2": 26, "3": 28, "4": 6, "5": 5, "6": 1, "7 to 15": 7}, "modes_that_carry_the_most_heat": [{"branch": 3, "at": "q = (1/17, 0, 0)", "equivalent_wavevectors": 6, "frequency_cm-1": 40, "speed_km_per_s": 6.6, "lifetime_ps": 50, "percent_of_heat": 6.4}, {"branch": 3, "at": "q = (0, 0, 1/9)", "equivalent_wavevectors": 2, "frequency_cm-1": 37, "speed_km_per_s": 6.5, "lifetime_ps": 88, "percent_of_heat": 3.8}, {"branch": 3, "at": "q = (1/17, 0, 1/9)", "equivalent_wavevectors": 6, "frequency_cm-1": 56, "speed_km_per_s": 6.6, "lifetime_ps": 26, "percent_of_heat": 2.9}, {"branch": 1, "at": "q = (0, 1/17, 1/9)", "equivalent_wavevectors": 6, "frequency_cm-1": 31, "speed_km_per_s": 3.7, "lifetime_ps": 58, "percent_of_heat": 2.1}, {"branch": 2, "at": "q = (0, 1/17, 1/9)", "equivalent_wavevectors": 6, "frequency_cm-1": 32, "speed_km_per_s": 3.9, "lifetime_ps": 53, "percent_of_heat": 2.0}, {"branch": 1, "at": "q = (1/17, 0, 0)", "equivalent_wavevectors": 6, "frequency_cm-1": 21, "speed_km_per_s": 3.5, "lifetime_ps": 48, "percent_of_heat": 1.8}, {"branch": 3, "at": "q = (0, 1/17, 1/9)", "equivalent_wavevectors": 6, "frequency_cm-1": 54, "speed_km_per_s": 6.4, "lifetime_ps": 16, "percent_of_heat": 1.7}, {"branch": 1, "at": "q = (0, 2/17, 1/9)", "equivalent_wavevectors": 6, "frequency_cm-1": 48, "speed_km_per_s": 3.4, "lifetime_ps": 67, "percent_of_heat": 1.5}], "heat_capacity_weighted_anharmonic_linewidth_percent_of_frequency": 2.5, "cubic_forces_at_classical_thermal_displacements_percent_of_harmonic": 20, "four_phonon_percent_of_heat_carrying_phonons_scattering": 7, "tunnelling_percent_of_conductivity": 3}, "structure": {"cell": {"a": 3.792, "c": 6.6}, "sites": [["Y", "2d", "1/3", "2/3", 0.2831], ["O", "2d", "1/3", "2/3", 0.6292], ["S", "1a", 0, 0, 0]], "relaxed_in": "r²SCAN", "starting_structure": "a calculated one from the Materials Project"}, "ground_state": {"method": "r²SCAN", "program": "dft", "energy_above_hull_meV_per_atom": 0, "magnetic_order": "none"}, "notes_on_the_results": {"notes": ["The conductivity would be 8% higher without four-phonon scattering, and 1% lower in the relaxation-time approximation.", "Our own correction for the longest sound waves, which phono3py's mesh samples poorly, gives 10% of the conductivity.", "Tunnelling isn't calculated again for the mean values without four-phonon scattering, with one isotope of each element and in grains, but is held at 0.21 W/(m K).", "By the fitted force constants, the lowest optical mode at Γ is 141 cm⁻¹, moving the atoms mostly perpendicular to c, with 96% of its kinetic energy on Y; and the lowest mode of the waves that double the cell, at A, is 82 cm⁻¹, moving the atoms mostly perpendicular to c, with 87% of its kinetic energy on Y and 13% on O.", "A separate calculation of its harmonic spectrum, by frozen waves, found no imaginary mode at its own wavevectors."]}, "run_times": {"this_property": ["Drawing of randomly displaced supercells: 1 s on 4 vCPUs (AMD EPYC).", "r²SCAN single point, 118 runs: from 6 s (20 atoms, 8 k-points) to 23 s (30 atoms, 18 k-points) on 4 vCPUs (AMD EPYC), summing to 21 min.", "r²SCAN DFPT permittivity and Born charges with their ground state (5 atoms, 144 k-points, further k-points of its own for the field's response): 10 s on 4 vCPUs (AMD EPYC).", "phono3py and FourPhonon, phonon Boltzmann transport with three-phonon scattering and randomly sampled four-phonon processes, after a fit of force constants to given forces (5 atoms, 2,601 three-phonon q-points): 2.3 min on 16 vCPUs (Intel Xeon).", "Together these used 2.0 vCPU-hours."]}}